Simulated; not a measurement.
{"material": "amorphous Ca₂Sc₂O₅ on 4H-SiC", "family": "amorphous insulators on GaN and silicon carbide", "design": {"channel": "4H-SiC", "host": "Ca", "guest": "Sc", "share": 0.5, "nitrogen": 0}, "what": "one periodic stack of amorphous Ca₂Sc₂O₅ and 4H-SiC(0001), with two interfaces", "formula": "Ca22Sc22C120H24O67Si120", "method": "Quenched from the melt with the learned potential PET-MAD, and partly relaxed in r²SCAN with the channel's inner planes held. The barriers use this stack's line-up, HSE06 edges for the channel, and dielectric-dependent PBE0 edges for the vibrating glass. The channel is two mirrored halves, whose backs are capped with hydrogen and face each other across a gap.", "check_against_measurements": {"summary": "Barriers for holes were compared with 18 photoemission values from three groups, mostly of simple oxides on GaN. A change of insulator within one group's values was 0.63 eV off, against 1.03 eV for predicting no change, but among the metal oxides alone it was hardly better than predicting no change. Barriers for electrons failed the same check (1.6 eV off, no better than no change), and oxynitrides, the interface's own dipole and the other properties are unchecked.", "properties": {"barrier for holes": {"bar": "missed, with an error in a change of 0.63 eV, where 0.5 was allowed and predicting no change gives 1.03", "least_change_taken_as_resolved": "0.65 eV"}}, "failed": {"barrier for electrons": "an error in a change of 1.63 eV, against a bar of 0.50 and 1.60 for predicting no change"}}, "known_limit": "Against 12 measured cases on GaN and SiC, ten of this method's conduction edges were within about 0.8 eV, as often high as low. MgO's was about 3 eV too low, and that of an oxide of Al and Ti 1.5 eV too high. So a change in the barrier for electrons between insulators was no better than predicting none.", "caveats": ["By our own rule, a cell is partly crystallised if its cations' strongest Bragg peak is over half a perfect crystal's. Glassy ones have 0.15 to 0.4 of it, and some lie between.", "The hybrid's gaps of these glasses can miss those of real films by about 2 eV either way. Silica's is 9.9 eV against a measured 8.9 (Afanas'ev and Stesmans, 2000), and MgO's barriers on GaN are 2.3 eV for holes and 0.1 for electrons, against a measured 1.2 and 2.8 (Supardan and colleagues, 2019)."], "quench_ps": 13.8, "partly_crystallised": false, "strongest_bragg_peak_of_the_cations": 0.226, "barriers_ev": {"electrons": 0.068, "holes": 2.445}, "r2scan_gap_at_one_k_point_ev": 1.551, "largest_force_left_ev_angstrom": 0.054, "structure_from_learned_potential": {"lattice_angstrom": [[9.228, 5.328, 0.0], [-9.228, 5.328, 0.0], [0.0, 0.0, 50.21]], "sites_fractional": [["Si", 0.0001, 0.5069, 0.5462], ["Si", 0.1618, 0.8322, 0.5466], ["Si", 0.9974, 0.9997, 0.5382], ["Si", 0.1663, 0.3397, 0.548], ["Si", 0.3333, 0.6692, 0.5474], ["Si", 0.3316, 0.1631, 0.5482], ["Si", 0.5, 0.5006, 0.5471], ["Si", 0.6624, 0.8311, 0.5446], ["Si", 0.5014, 0.0017, 0.547], ["Si", 0.6722, 0.3349, 0.5471], ["Si", 0.8294, 0.6667, 0.5453], ["Si", 0.8371, 0.1709, 0.5462], ["C", 0.1677, 0.6697, 0.5335], ["C", 0.3315, 0.9993, 0.5342], ["C", 0.1661, 0.1696, 0.5348], ["C", 0.3331, 0.5008, 0.5343], ["C", 0.4981, 0.8342, 0.5332], ["C", 0.4989, 0.3316, 0.535], ["C", 0.6638, 0.6653, 0.5328], ["C", 0.8313, 0.0009, 0.5326], ["C", 0.6688, 0.1672, 0.5336], ["C", 0.8336, 0.5032, 0.5329], ["C", 0.9974, 0.833, 0.5323], ["C", 0.002, 0.3383, 0.5339], ["Si", 0.1674, 0.6673, 0.4961], ["Si", 0.3337, 0.0, 0.4964], ["Si", 0.1678, 0.1684, 0.4956], ["Si", 0.3331, 0.5004, 0.4964], ["Si", 0.4987, 0.833, 0.4959], ["Si", 0.5, 0.3328, 0.4967], ["Si", 0.6652, 0.6653, 0.4956], ["Si", 0.8321, 0.0002, 0.4947], ["Si", 0.6669, 0.167, 0.4961], ["Si", 0.833, 0.5, 0.4958], ["Si", 0.9996, 0.8323, 0.4947], ["Si", 0.0006, 0.3351, 0.4961], ["C", 0.1667, 0.5, 0.4832], ["C", 0.3333, 0.8333, 0.4832], ["C", 0.1667, 1.0, 0.4832], ["C", 0.3333, 0.3333, 0.4832], ["C", 0.5, 0.6667, 0.4832], ["C", 0.5, 0.1667, 0.4832], ["C", 0.6667, 0.5, 0.4832], ["C", 0.8333, 0.8333, 0.4832], ["C", 0.6667, 1.0, 0.4832], ["C", 0.8333, 0.3333, 0.4832], ["C", 0.0, 0.6667, 0.4832], ["C", 0.0, 0.1667, 0.4832], ["Si", 0.1667, 0.5, 0.4455], ["Si", 0.3333, 0.8333, 0.4455], ["Si", 0.1667, 1.0, 0.4455], ["Si", 0.3333, 0.3333, 0.4455], ["Si", 0.5, 0.6667, 0.4455], ["Si", 0.5, 0.1667, 0.4455], ["Si", 0.6667, 0.5, 0.4455], ["Si", 0.8333, 0.8333, 0.4455], ["Si", 0.6667, 1.0, 0.4455], ["Si", 0.8333, 0.3333, 0.4455], ["Si", 0.0, 0.6667, 0.4455], ["Si", 0.0, 0.1667, 0.4455], ["C", 0.1667, 0.6667, 0.4329], ["C", 0.3333, 0.0, 0.4329], ["C", 0.1667, 0.1667, 0.4329], ["C", 0.3333, 0.5, 0.4329], ["C", 0.5, 0.8333, 0.4329], ["C", 0.5, 0.3333, 0.4329], ["C", 0.6667, 0.6667, 0.4329], ["C", 0.8333, 0.0, 0.4329], ["C", 0.6667, 0.1667, 0.4329], ["C", 0.8333, 0.5, 0.4329], ["C", 0.0, 0.8333, 0.4329], ["C", 0.0, 0.3333, 0.4329], ["Si", 0.1667, 0.6667, 0.3953], ["Si", 0.3333, 0.0, 0.3953], ["Si", 0.1667, 0.1667, 0.3953], ["Si", 0.3333, 0.5, 0.3953], ["Si", 0.5, 0.8333, 0.3953], ["Si", 0.5, 0.3333, 0.3953], ["Si", 0.6667, 0.6667, 0.3953], ["Si", 0.8333, 0.0, 0.3953], ["Si", 0.6667, 0.1667, 0.3953], ["Si", 0.8333, 0.5, 0.3953], ["Si", 0.0, 0.8333, 0.3953], ["Si", 0.0, 0.3333, 0.3953], ["C", 1.0, 0.5, 0.3829], ["C", 0.1667, 0.8333, 0.3829], ["C", 0.0, 0.0, 0.3829], ["C", 0.1667, 0.3333, 0.3829], ["C", 0.3333, 0.6667, 0.3829], ["C", 0.3333, 0.1667, 0.3829], ["C", 0.5, 0.5, 0.3829], ["C", 0.6667, 0.8333, 0.3829], ["C", 0.5, 1.0, 0.3829], ["C", 0.6667, 0.3333, 0.3829], ["C", 0.8333, 0.6667, 0.3829], ["C", 0.8333, 0.1667, 0.3829], ["Si", 1.0, 0.5, 0.3452], ["Si", 0.1667, 0.8333, 0.3452], ["Si", 0.0, 0.0, 0.3452], ["Si", 0.1667, 0.3333, 0.3452], ["Si", 0.3333, 0.6667, 0.3452], ["Si", 0.3333, 0.1667, 0.3452], ["Si", 0.5, 0.5, 0.3452], ["Si", 0.6667, 0.8333, 0.3452], ["Si", 0.5, 1.0, 0.3452], ["Si", 0.6667, 0.3333, 0.3452], ["Si", 0.8333, 0.6667, 0.3452], ["Si", 0.8333, 0.1667, 0.3452], ["C", 0.1667, 0.6667, 0.3326], ["C", 0.3333, 0.0, 0.3326], ["C", 0.1667, 0.1667, 0.3326], ["C", 0.3333, 0.5, 0.3326], ["C", 0.5, 0.8333, 0.3326], ["C", 0.5, 0.3333, 0.3326], ["C", 0.6667, 0.6667, 0.3326], ["C", 0.8333, 0.0, 0.3326], ["C", 0.6667, 0.1667, 0.3326], ["C", 0.8333, 0.5, 0.3326], ["C", 0.0, 0.8333, 0.3326], ["C", 0.0, 0.3333, 0.3326], ["H", 0.1667, 0.6667, 0.3113], ["H", 0.3333, 0.0, 0.3113], ["H", 0.1667, 0.1667, 0.3113], ["H", 0.3333, 0.5, 0.3113], ["H", 0.5, 0.8333, 0.3113], ["H", 0.5, 0.3333, 0.3113], ["H", 0.6667, 0.6667, 0.3113], ["H", 0.8333, 0.0, 0.3113], ["H", 0.6667, 0.1667, 0.3113], ["H", 0.8333, 0.5, 0.3113], ["H", 0.0, 0.8333, 0.3113], ["H", 0.0, 0.3333, 0.3113], ["Si", 0.0018, 0.5023, 0.9988], ["Si", 0.1699, 0.8374, 1.0], ["Si", 0.9993, 0.0008, 0.9995], ["Si", 0.1707, 0.3362, 0.0004], ["Si", 0.3345, 0.6639, 0.9989], ["Si", 0.3345, 0.1688, 0.0007], ["Si", 0.5057, 0.5016, 0.9999], ["Si", 0.6638, 0.8326, 0.9996], ["Si", 0.5017, 0.0011, 0.0003], ["Si", 0.6666, 0.3316, 0.9998], ["Si", 0.8339, 0.6658, 0.9991], ["Si", 0.8358, 0.1705, 0.998], ["C", 0.1693, 0.6685, 0.0117], ["C", 0.3364, 0.003, 0.0127], ["C", 0.1664, 0.1666, 0.0125], ["C", 0.3375, 0.501, 0.0125], ["C", 0.4983, 0.8331, 0.0122], ["C", 0.5014, 0.3338, 0.0126], ["C", 0.6693, 0.6688, 0.0124], ["C", 0.8328, 0.0015, 0.0114], ["C", 0.6686, 0.1665, 0.0122], ["C", 0.8334, 0.4995, 0.012], ["C", 0.0004, 0.8341, 0.0119], ["C", 0.0021, 0.335, 0.0118], ["Si", 0.1672, 0.6668, 0.0496], ["Si", 0.334, 0.0005, 0.0503], ["Si", 0.1664, 0.1665, 0.0502], ["Si", 0.3341, 0.5005, 0.0501], ["Si", 0.4994, 0.8331, 0.05], ["Si", 0.5004, 0.3335, 0.0502], ["Si", 0.6672, 0.6671, 0.05], ["Si", 0.8332, 0.0005, 0.0496], ["Si", 0.6673, 0.1667, 0.0499], ["Si", 0.8334, 0.4999, 0.0497], ["Si", 0.9997, 0.8332, 0.0498], ["Si", 1.0, 0.3335, 0.0497], ["C", 0.1667, 0.5, 0.0626], ["C", 0.3333, 0.8333, 0.0626], ["C", 0.1667, 1.0, 0.0626], ["C", 0.3333, 0.3333, 0.0626], ["C", 0.5, 0.6667, 0.0626], ["C", 0.5, 0.1667, 0.0626], ["C", 0.6667, 0.5, 0.0626], ["C", 0.8333, 0.8333, 0.0626], ["C", 0.6667, 1.0, 0.0626], ["C", 0.8333, 0.3333, 0.0626], ["C", 0.0, 0.6667, 0.0626], ["C", 0.0, 0.1667, 0.0626], ["Si", 0.1667, 0.5, 0.1003], ["Si", 0.3333, 0.8333, 0.1003], ["Si", 0.1667, 1.0, 0.1003], ["Si", 0.3333, 0.3333, 0.1003], ["Si", 0.5, 0.6667, 0.1003], ["Si", 0.5, 0.1667, 0.1003], ["Si", 0.6667, 0.5, 0.1003], ["Si", 0.8333, 0.8333, 0.1003], ["Si", 0.6667, 1.0, 0.1003], ["Si", 0.8333, 0.3333, 0.1003], ["Si", 0.0, 0.6667, 0.1003], ["Si", 0.0, 0.1667, 0.1003], ["C", 0.1667, 0.6667, 0.1129], ["C", 0.3333, 0.0, 0.1129], ["C", 0.1667, 0.1667, 0.1129], ["C", 0.3333, 0.5, 0.1129], ["C", 0.5, 0.8333, 0.1129], ["C", 0.5, 0.3333, 0.1129], ["C", 0.6667, 0.6667, 0.1129], ["C", 0.8333, 0.0, 0.1129], ["C", 0.6667, 0.1667, 0.1129], ["C", 0.8333, 0.5, 0.1129], ["C", 0.0, 0.8333, 0.1129], ["C", 0.0, 0.3333, 0.1129], ["Si", 0.1667, 0.6667, 0.1504], ["Si", 0.3333, 0.0, 0.1504], ["Si", 0.1667, 0.1667, 0.1504], ["Si", 0.3333, 0.5, 0.1504], ["Si", 0.5, 0.8333, 0.1504], ["Si", 0.5, 0.3333, 0.1504], ["Si", 0.6667, 0.6667, 0.1504], ["Si", 0.8333, 0.0, 0.1504], ["Si", 0.6667, 0.1667, 0.1504], ["Si", 0.8333, 0.5, 0.1504], ["Si", 0.0, 0.8333, 0.1504], ["Si", 0.0, 0.3333, 0.1504], ["C", 1.0, 0.5, 0.1629], ["C", 0.1667, 0.8333, 0.1629], ["C", 0.0, 0.0, 0.1629], ["C", 0.1667, 0.3333, 0.1629], ["C", 0.3333, 0.6667, 0.1629], ["C", 0.3333, 0.1667, 0.1629], ["C", 0.5, 0.5, 0.1629], ["C", 0.6667, 0.8333, 0.1629], ["C", 0.5, 1.0, 0.1629], ["C", 0.6667, 0.3333, 0.1629], ["C", 0.8333, 0.6667, 0.1629], ["C", 0.8333, 0.1667, 0.1629], ["Si", 1.0, 0.5, 0.2006], ["Si", 0.1667, 0.8333, 0.2006], ["Si", 0.0, 0.0, 0.2006], ["Si", 0.1667, 0.3333, 0.2006], ["Si", 0.3333, 0.6667, 0.2006], ["Si", 0.3333, 0.1667, 0.2006], ["Si", 0.5, 0.5, 0.2006], ["Si", 0.6667, 0.8333, 0.2006], ["Si", 0.5, 1.0, 0.2006], ["Si", 0.6667, 0.3333, 0.2006], ["Si", 0.8333, 0.6667, 0.2006], ["Si", 0.8333, 0.1667, 0.2006], ["C", 0.1667, 0.6667, 0.2131], ["C", 0.3333, 0.0, 0.2131], ["C", 0.1667, 0.1667, 0.2131], ["C", 0.3333, 0.5, 0.2131], ["C", 0.5, 0.8333, 0.2131], ["C", 0.5, 0.3333, 0.2131], ["C", 0.6667, 0.6667, 0.2131], ["C", 0.8333, 0.0, 0.2131], ["C", 0.6667, 0.1667, 0.2131], ["C", 0.8333, 0.5, 0.2131], ["C", 0.0, 0.8333, 0.2131], ["C", 0.0, 0.3333, 0.2131], ["H", 0.1667, 0.6667, 0.2345], ["H", 0.3333, 0.0, 0.2345], ["H", 0.1667, 0.1667, 0.2345], ["H", 0.3333, 0.5, 0.2345], ["H", 0.5, 0.8333, 0.2345], ["H", 0.5, 0.3333, 0.2345], ["H", 0.6667, 0.6667, 0.2345], ["H", 0.8333, 0.0, 0.2345], ["H", 0.6667, 0.1667, 0.2345], ["H", 0.8333, 0.5, 0.2345], ["H", 0.0, 0.8333, 0.2345], ["H", 0.0, 0.3333, 0.2345], ["O", 0.6287, 0.9268, 0.7433], ["O", 0.4587, 0.6645, 0.9162], ["Ca", 0.8169, 0.0195, 0.6634], ["Ca", 0.9776, 0.3528, 0.6059], ["O", 0.0286, 0.7328, 0.6868], ["Ca", 0.3157, 0.2702, 0.8899], ["O", 0.4222, 0.5294, 0.8557], ["Sc", 0.12, 0.6398, 0.6584], ["O", 0.7995, 0.8157, 0.6887], ["O", 0.7188, 0.488, 0.6943], ["Sc", 0.3534, 0.5266, 0.6052], ["Sc", 0.8798, 0.3544, 0.6689], ["O", 0.3096, 0.7713, 0.6795], ["O", 0.8547, 0.167, 0.5781], ["O", 0.4521, 0.6343, 0.7452], ["O", 0.8307, 0.6618, 0.9664], ["O", 0.9402, 0.4879, 0.637], ["O", 0.6882, 0.3396, 0.5788], ["O", 0.6687, 0.8356, 0.5764], ["Ca", 0.917, 0.5873, 0.8825], ["O", 0.432, 0.8712, 0.8665], ["O", 0.5192, 0.4999, 0.9673], ["O", 0.4975, 0.116, 0.914], ["O", 0.3338, 0.6652, 0.5798], ["O", 0.4914, 0.8526, 0.8068], ["Ca", 0.1173, 0.1282, 0.6055], ["O", 0.1349, 0.7876, 0.8743], ["Ca", 0.9598, 0.8432, 0.6519], ["Ca", 0.2696, 0.6545, 0.8892], ["Sc", 0.5159, 0.7208, 0.8352], ["O", 0.68, 0.4588, 0.8643], ["O", 0.3272, 0.1658, 0.9676], ["O", 0.128, 0.0853, 0.6603], ["Ca", 0.6127, 0.6187, 0.8882], ["O", 0.5868, 0.9564, 0.6454], ["O", 0.5738, 0.305, 0.6501], ["O", 0.7417, 0.695, 0.7393], ["Ca", 0.0494, 0.6852, 0.9382], ["Ca", 0.2376, 0.9355, 0.6835], ["Sc", 0.3375, 0.01, 0.9434], ["O", 0.5028, 0.6771, 0.6877], ["Sc", 0.5246, 0.3283, 0.7062], ["Sc", 0.5456, 0.783, 0.775], ["O", 0.3806, 0.3598, 0.6854], ["Ca", 0.012, 0.3652, 0.9358], ["Ca", 0.8181, 0.8414, 0.9408], ["O", 0.7331, 0.1686, 0.6874], ["O", 0.5054, 0.5085, 0.58], ["Ca", 0.294, 0.6021, 0.7102], ["Sc", 0.6353, 0.966, 0.8819], ["Ca", 0.5167, 0.4171, 0.8352], ["Sc", 0.3736, 0.4893, 0.9405], ["Sc", 0.8523, 0.6801, 0.7076], ["Sc", 0.3004, 0.9521, 0.8871], ["Sc", 0.68, 0.4808, 0.94], ["Ca", 0.6851, 0.0047, 0.6034], ["Ca", 0.5717, 0.5147, 0.7619], ["O", 0.1322, 0.8224, 0.5782], ["Sc", 0.1657, 0.1627, 0.9457], ["O", 0.649, 0.8275, 0.9673], ["Ca", 0.5201, 0.3232, 0.6038], ["O", 0.0596, 0.5356, 0.907], ["O", 0.4535, 0.1172, 0.6973], ["O", 0.1958, 0.3221, 0.919], ["Sc", 0.6173, 0.2681, 0.8845], ["O", 0.8328, 0.6793, 0.5774], ["O", 0.3153, 0.1523, 0.5806], ["O", 0.4127, 0.1665, 0.8605], ["O", 0.2144, 0.0562, 0.9164], ["Sc", 0.639, 0.7771, 0.7188], ["O", 0.9991, 0.0079, 0.9664], ["Ca", 0.6093, 0.5467, 0.66], ["O", 0.9427, 0.2384, 0.6462], ["O", 0.6797, 0.1491, 0.8636], ["O", 0.5358, 0.6599, 0.6279], ["O", 0.5629, 0.6329, 0.8013], ["O", 0.5021, 0.0034, 0.9665], ["O", 0.5, 0.4214, 0.9165], ["O", 0.8342, 0.1822, 0.9653], ["O", 0.3132, 0.8369, 0.9214], ["O", 0.0752, 0.4638, 0.6861], ["O", 0.345, 0.6534, 0.9662], ["O", 0.5595, 0.3129, 0.7438], ["Sc", 0.7199, 0.7335, 0.6049], ["O", 0.3146, 0.33, 0.6266], ["Ca", 0.3112, 0.9012, 0.6064], ["Sc", 0.9544, 0.6376, 0.6059], ["O", 0.2565, 0.5764, 0.6376], ["O", 0.1803, 0.8558, 0.9678], ["O", 0.8571, 0.9332, 0.6217], ["O", 0.9987, 0.5196, 0.5784], ["O", 0.6574, 0.3212, 0.9671], ["Sc", 0.4504, 0.7445, 0.6552], ["Ca", 0.1726, 0.3481, 0.6625], ["Ca", 0.4939, 0.0309, 0.8343], ["O", 0.6734, 0.984, 0.921], ["O", 0.5045, 0.0013, 0.5791], ["O", 0.1683, 0.3422, 0.581], ["O", 0.6695, 0.8245, 0.8616], ["O", 0.7555, 0.3524, 0.9174], ["Ca", 0.6183, 0.1236, 0.7281], ["O", 0.0056, 0.5094, 0.9668], ["Sc", 0.6719, 0.1714, 0.9407], ["O", 0.3595, 0.0393, 0.6438], ["Sc", 0.5521, 0.1136, 0.6621], ["Sc", 0.3419, 0.214, 0.6551], ["Sc", 0.4883, 0.8224, 0.9417], ["O", 0.1079, 0.7748, 0.6316], ["O", 0.7941, 0.6396, 0.6294], ["O", 0.8074, 0.6582, 0.9147], ["O", 0.1836, 0.3395, 0.9677]]}, "structure_after_r2scan": {"lattice_angstrom": [[9.228, 5.328, 0.0], [-9.228, 5.328, 0.0], [0.0, 0.0, 50.21]], "sites_fractional": [["Si", 0.0006, 0.5063, 0.5457], ["Si", 0.1628, 0.831, 0.5465], ["Si", 0.9974, 0.9981, 0.5381], ["Si", 0.1664, 0.3393, 0.5481], ["Si", 0.334, 0.6682, 0.5473], ["Si", 0.3311, 0.1606, 0.5487], ["Si", 0.5007, 0.5003, 0.5469], ["Si", 0.6631, 0.8298, 0.5446], ["Si", 0.5012, 0.0, 0.547], ["Si", 0.6734, 0.3332, 0.5474], ["Si", 0.83, 0.6657, 0.5451], ["Si", 0.8365, 0.1679, 0.546], ["C", 0.1685, 0.6688, 0.5334], ["C", 0.3319, 0.9985, 0.5344], ["C", 0.1664, 0.1686, 0.5354], ["C", 0.3334, 0.4998, 0.5343], ["C", 0.4988, 0.8335, 0.5333], ["C", 0.4992, 0.3303, 0.5356], ["C", 0.6646, 0.6645, 0.5328], ["C", 0.8314, 0.9991, 0.5324], ["C", 0.6685, 0.1656, 0.5337], ["C", 0.8333, 0.5016, 0.5329], ["C", 0.9982, 0.832, 0.5324], ["C", 0.0014, 0.3368, 0.534], ["Si", 0.1678, 0.6673, 0.496], ["Si", 0.3338, 0.9998, 0.4965], ["Si", 0.1676, 0.168, 0.4955], ["Si", 0.333, 0.5002, 0.4964], ["Si", 0.4989, 0.8329, 0.496], ["Si", 0.5001, 0.3322, 0.4969], ["Si", 0.6654, 0.6651, 0.4956], ["Si", 0.8321, 0.9997, 0.4946], ["Si", 0.6669, 0.1667, 0.4962], ["Si", 0.8327, 0.4997, 0.4958], ["Si", 0.9996, 0.8322, 0.4947], ["Si", 0.0006, 0.3349, 0.4962], ["C", 0.1667, 0.5, 0.4832], ["C", 0.3333, 0.8333, 0.4832], ["C", 0.1667, 1.0, 0.4832], ["C", 0.3333, 0.3333, 0.4832], ["C", 0.5, 0.6667, 0.4832], ["C", 0.5, 0.1667, 0.4832], ["C", 0.6667, 0.5, 0.4832], ["C", 0.8333, 0.8333, 0.4832], ["C", 0.6667, 1.0, 0.4832], ["C", 0.8333, 0.3333, 0.4832], ["C", 0.0, 0.6667, 0.4832], ["C", 0.0, 0.1667, 0.4832], ["Si", 0.1667, 0.5, 0.4455], ["Si", 0.3333, 0.8333, 0.4455], ["Si", 0.1667, 1.0, 0.4455], ["Si", 0.3333, 0.3333, 0.4455], ["Si", 0.5, 0.6667, 0.4455], ["Si", 0.5, 0.1667, 0.4455], ["Si", 0.6667, 0.5, 0.4455], ["Si", 0.8333, 0.8333, 0.4455], ["Si", 0.6667, 1.0, 0.4455], ["Si", 0.8333, 0.3333, 0.4455], ["Si", 0.0, 0.6667, 0.4455], ["Si", 0.0, 0.1667, 0.4455], ["C", 0.1667, 0.6667, 0.4329], ["C", 0.3333, 0.0, 0.4329], ["C", 0.1667, 0.1667, 0.4329], ["C", 0.3333, 0.5, 0.4329], ["C", 0.5, 0.8333, 0.4329], ["C", 0.5, 0.3333, 0.4329], ["C", 0.6667, 0.6667, 0.4329], ["C", 0.8333, 0.0, 0.4329], ["C", 0.6667, 0.1667, 0.4329], ["C", 0.8333, 0.5, 0.4329], ["C", 0.0, 0.8333, 0.4329], ["C", 0.0, 0.3333, 0.4329], ["Si", 0.1667, 0.6667, 0.3953], ["Si", 0.3333, 0.0, 0.3953], ["Si", 0.1667, 0.1667, 0.3953], ["Si", 0.3333, 0.5, 0.3953], ["Si", 0.5, 0.8333, 0.3953], ["Si", 0.5, 0.3333, 0.3953], ["Si", 0.6667, 0.6667, 0.3953], ["Si", 0.8333, 0.0, 0.3953], ["Si", 0.6667, 0.1667, 0.3953], ["Si", 0.8333, 0.5, 0.3953], ["Si", 0.0, 0.8333, 0.3953], ["Si", 0.0, 0.3333, 0.3953], ["C", 1.0, 0.5, 0.3829], ["C", 0.1667, 0.8333, 0.3829], ["C", 0.0, 0.0, 0.3829], ["C", 0.1667, 0.3333, 0.3829], ["C", 0.3333, 0.6667, 0.3829], ["C", 0.3333, 0.1667, 0.3829], ["C", 0.5, 0.5, 0.3829], ["C", 0.6667, 0.8333, 0.3829], ["C", 0.5, 1.0, 0.3829], ["C", 0.6667, 0.3333, 0.3829], ["C", 0.8333, 0.6667, 0.3829], ["C", 0.8333, 0.1667, 0.3829], ["Si", 1.0, 0.5, 0.3452], ["Si", 0.1667, 0.8333, 0.3452], ["Si", 0.0, 0.0, 0.3452], ["Si", 0.1667, 0.3333, 0.3452], ["Si", 0.3333, 0.6667, 0.3452], ["Si", 0.3333, 0.1667, 0.3452], ["Si", 0.5, 0.5, 0.3452], ["Si", 0.6667, 0.8333, 0.3452], ["Si", 0.5, 1.0, 0.3452], ["Si", 0.6667, 0.3333, 0.3452], ["Si", 0.8333, 0.6667, 0.3452], ["Si", 0.8333, 0.1667, 0.3452], ["C", 0.1667, 0.6667, 0.3326], ["C", 0.3333, 0.0, 0.3326], ["C", 0.1667, 0.1667, 0.3326], ["C", 0.3333, 0.5, 0.3326], ["C", 0.5, 0.8333, 0.3326], ["C", 0.5, 0.3333, 0.3326], ["C", 0.6667, 0.6667, 0.3326], ["C", 0.8333, 0.0, 0.3326], ["C", 0.6667, 0.1667, 0.3326], ["C", 0.8333, 0.5, 0.3326], ["C", 0.0, 0.8333, 0.3326], ["C", 0.0, 0.3333, 0.3326], ["H", 0.1667, 0.6667, 0.3113], ["H", 0.3333, 0.0, 0.3113], ["H", 0.1667, 0.1667, 0.3113], ["H", 0.3333, 0.5, 0.3113], ["H", 0.5, 0.8333, 0.3113], ["H", 0.5, 0.3333, 0.3113], ["H", 0.6667, 0.6667, 0.3113], ["H", 0.8333, 0.0, 0.3113], ["H", 0.6667, 0.1667, 0.3113], ["H", 0.8333, 0.5, 0.3113], ["H", 0.0, 0.8333, 0.3113], ["H", 0.0, 0.3333, 0.3113], ["Si", 0.0003, 0.5012, 0.9993], ["Si", 0.1681, 0.8355, 0.0003], ["Si", 0.9978, 0.9993, 0.9998], ["Si", 0.1693, 0.3351, 0.0006], ["Si", 0.3331, 0.6628, 0.9992], ["Si", 0.3331, 0.1678, 0.0008], ["Si", 0.5041, 0.5005, 0.0], ["Si", 0.6628, 0.8316, 0.9997], ["Si", 0.5006, 0.0001, 0.0005], ["Si", 0.6653, 0.3308, 1.0], ["Si", 0.8324, 0.6642, 0.9994], ["Si", 0.8343, 0.1692, 0.9982], ["C", 0.1682, 0.6674, 0.0119], ["C", 0.3351, 0.0019, 0.0127], ["C", 0.1653, 0.1657, 0.0125], ["C", 0.3363, 0.4999, 0.0125], ["C", 0.4975, 0.8322, 0.0122], ["C", 0.5003, 0.3329, 0.0126], ["C", 0.6679, 0.6677, 0.0124], ["C", 0.8316, 0.0004, 0.0114], ["C", 0.6674, 0.1658, 0.0122], ["C", 0.8322, 0.4983, 0.0122], ["C", 0.9991, 0.8328, 0.0119], ["C", 0.001, 0.3339, 0.0118], ["Si", 0.1671, 0.6666, 0.0497], ["Si", 0.3338, 0.0004, 0.0502], ["Si", 0.1661, 0.1663, 0.0502], ["Si", 0.334, 0.5002, 0.0501], ["Si", 0.4992, 0.8329, 0.05], ["Si", 0.5001, 0.3333, 0.0502], ["Si", 0.667, 0.6668, 0.0499], ["Si", 0.8329, 0.0002, 0.0496], ["Si", 0.6671, 0.1665, 0.0499], ["Si", 0.833, 0.4996, 0.0498], ["Si", 0.9994, 0.8329, 0.0498], ["Si", 0.9998, 0.3332, 0.0497], ["C", 0.1667, 0.5, 0.0626], ["C", 0.3333, 0.8333, 0.0626], ["C", 0.1667, 1.0, 0.0626], ["C", 0.3333, 0.3333, 0.0626], ["C", 0.5, 0.6667, 0.0626], ["C", 0.5, 0.1667, 0.0626], ["C", 0.6667, 0.5, 0.0626], ["C", 0.8333, 0.8333, 0.0626], ["C", 0.6667, 1.0, 0.0626], ["C", 0.8333, 0.3333, 0.0626], ["C", 0.0, 0.6667, 0.0626], ["C", 0.0, 0.1667, 0.0626], ["Si", 0.1667, 0.5, 0.1003], ["Si", 0.3333, 0.8333, 0.1003], ["Si", 0.1667, 1.0, 0.1003], ["Si", 0.3333, 0.3333, 0.1003], ["Si", 0.5, 0.6667, 0.1003], ["Si", 0.5, 0.1667, 0.1003], ["Si", 0.6667, 0.5, 0.1003], ["Si", 0.8333, 0.8333, 0.1003], ["Si", 0.6667, 1.0, 0.1003], ["Si", 0.8333, 0.3333, 0.1003], ["Si", 0.0, 0.6667, 0.1003], ["Si", 0.0, 0.1667, 0.1003], ["C", 0.1667, 0.6667, 0.1129], ["C", 0.3333, 0.0, 0.1129], ["C", 0.1667, 0.1667, 0.1129], ["C", 0.3333, 0.5, 0.1129], ["C", 0.5, 0.8333, 0.1129], ["C", 0.5, 0.3333, 0.1129], ["C", 0.6667, 0.6667, 0.1129], ["C", 0.8333, 0.0, 0.1129], ["C", 0.6667, 0.1667, 0.1129], ["C", 0.8333, 0.5, 0.1129], ["C", 0.0, 0.8333, 0.1129], ["C", 0.0, 0.3333, 0.1129], ["Si", 0.1667, 0.6667, 0.1504], ["Si", 0.3333, 0.0, 0.1504], ["Si", 0.1667, 0.1667, 0.1504], ["Si", 0.3333, 0.5, 0.1504], ["Si", 0.5, 0.8333, 0.1504], ["Si", 0.5, 0.3333, 0.1504], ["Si", 0.6667, 0.6667, 0.1504], ["Si", 0.8333, 0.0, 0.1504], ["Si", 0.6667, 0.1667, 0.1504], ["Si", 0.8333, 0.5, 0.1504], ["Si", 0.0, 0.8333, 0.1504], ["Si", 0.0, 0.3333, 0.1504], ["C", 1.0, 0.5, 0.1629], ["C", 0.1667, 0.8333, 0.1629], ["C", 0.0, 0.0, 0.1629], ["C", 0.1667, 0.3333, 0.1629], ["C", 0.3333, 0.6667, 0.1629], ["C", 0.3333, 0.1667, 0.1629], ["C", 0.5, 0.5, 0.1629], ["C", 0.6667, 0.8333, 0.1629], ["C", 0.5, 1.0, 0.1629], ["C", 0.6667, 0.3333, 0.1629], ["C", 0.8333, 0.6667, 0.1629], ["C", 0.8333, 0.1667, 0.1629], ["Si", 1.0, 0.5, 0.2006], ["Si", 0.1667, 0.8333, 0.2006], ["Si", 0.0, 0.0, 0.2006], ["Si", 0.1667, 0.3333, 0.2006], ["Si", 0.3333, 0.6667, 0.2006], ["Si", 0.3333, 0.1667, 0.2006], ["Si", 0.5, 0.5, 0.2006], ["Si", 0.6667, 0.8333, 0.2006], ["Si", 0.5, 1.0, 0.2006], ["Si", 0.6667, 0.3333, 0.2006], ["Si", 0.8333, 0.6667, 0.2006], ["Si", 0.8333, 0.1667, 0.2006], ["C", 0.1667, 0.6667, 0.2131], ["C", 0.3333, 0.0, 0.2131], ["C", 0.1667, 0.1667, 0.2131], ["C", 0.3333, 0.5, 0.2131], ["C", 0.5, 0.8333, 0.2131], ["C", 0.5, 0.3333, 0.2131], ["C", 0.6667, 0.6667, 0.2131], ["C", 0.8333, 0.0, 0.2131], ["C", 0.6667, 0.1667, 0.2131], ["C", 0.8333, 0.5, 0.2131], ["C", 0.0, 0.8333, 0.2131], ["C", 0.0, 0.3333, 0.2131], ["H", 0.1667, 0.6667, 0.2345], ["H", 0.3333, 0.0, 0.2345], ["H", 0.1667, 0.1667, 0.2345], ["H", 0.3333, 0.5, 0.2345], ["H", 0.5, 0.8333, 0.2345], ["H", 0.5, 0.3333, 0.2345], ["H", 0.6667, 0.6667, 0.2345], ["H", 0.8333, 0.0, 0.2345], ["H", 0.6667, 0.1667, 0.2345], ["H", 0.8333, 0.5, 0.2345], ["H", 0.0, 0.8333, 0.2345], ["H", 0.0, 0.3333, 0.2345], ["O", 0.6526, 0.9335, 0.7438], ["O", 0.4546, 0.6625, 0.9163], ["Ca", 0.8318, 0.0218, 0.6614], ["Ca", 0.966, 0.3494, 0.604], ["O", 0.0432, 0.7387, 0.687], ["Ca", 0.309, 0.2718, 0.889], ["O", 0.4223, 0.5408, 0.8548], ["Sc", 0.1316, 0.642, 0.6582], ["O", 0.8161, 0.824, 0.6883], ["O", 0.7171, 0.4809, 0.6936], ["Sc", 0.358, 0.5292, 0.6046], ["Sc", 0.8869, 0.3531, 0.6674], ["O", 0.3201, 0.7536, 0.6829], ["O", 0.8528, 0.1585, 0.5779], ["O", 0.4683, 0.6413, 0.7449], ["O", 0.8282, 0.659, 0.9666], ["O", 0.9493, 0.4927, 0.6368], ["O", 0.6916, 0.3357, 0.5792], ["O", 0.6699, 0.8323, 0.5765], ["Ca", 0.9077, 0.578, 0.8838], ["O", 0.4334, 0.8529, 0.8634], ["O", 0.5155, 0.4978, 0.9672], ["O", 0.4918, 0.1128, 0.9149], ["O", 0.3362, 0.6643, 0.5796], ["O", 0.4941, 0.8639, 0.8059], ["Ca", 0.1065, 0.1341, 0.6066], ["O", 0.1292, 0.7788, 0.8748], ["Ca", 0.9836, 0.8519, 0.6517], ["Ca", 0.2624, 0.6543, 0.8897], ["Sc", 0.5102, 0.7388, 0.8375], ["O", 0.6675, 0.4546, 0.8641], ["O", 0.3247, 0.1641, 0.9676], ["O", 0.1164, 0.101, 0.6545], ["Ca", 0.6076, 0.6183, 0.8886], ["O", 0.588, 0.9546, 0.6458], ["O", 0.5644, 0.2854, 0.6486], ["O", 0.7606, 0.7001, 0.738], ["Ca", 0.0432, 0.6806, 0.9392], ["Ca", 0.2653, 0.9164, 0.6942], ["Sc", 0.3344, 0.0064, 0.9443], ["O", 0.52, 0.6668, 0.6871], ["Sc", 0.5272, 0.3238, 0.7086], ["Sc", 0.554, 0.7911, 0.7755], ["O", 0.3702, 0.3379, 0.6877], ["Ca", 0.0105, 0.3621, 0.937], ["Ca", 0.817, 0.8384, 0.9413], ["O", 0.7457, 0.1667, 0.6869], ["O", 0.5064, 0.5082, 0.5798], ["Ca", 0.3097, 0.5738, 0.709], ["Sc", 0.631, 0.9647, 0.882], ["Ca", 0.5367, 0.46, 0.8319], ["Sc", 0.3686, 0.4868, 0.9407], ["Sc", 0.8575, 0.678, 0.7054], ["Sc", 0.2845, 0.9513, 0.8887], ["Sc", 0.673, 0.4774, 0.9404], ["Ca", 0.6801, 0.9979, 0.603], ["Ca", 0.5915, 0.5314, 0.7622], ["O", 0.1355, 0.8226, 0.5783], ["Sc", 0.1625, 0.1601, 0.946], ["O", 0.6481, 0.8263, 0.9673], ["Ca", 0.5212, 0.3283, 0.6025], ["O", 0.0538, 0.5313, 0.9082], ["O", 0.479, 0.1163, 0.7027], ["O", 0.1908, 0.3181, 0.9189], ["Sc", 0.6033, 0.2624, 0.8849], ["O", 0.8351, 0.6773, 0.5775], ["O", 0.3148, 0.1473, 0.5816], ["O", 0.3927, 0.1427, 0.8637], ["O", 0.2054, 0.0488, 0.9168], ["Sc", 0.6544, 0.7816, 0.7183], ["O", 0.9975, 0.0052, 0.9666], ["Ca", 0.6111, 0.5346, 0.6582], ["O", 0.945, 0.2398, 0.6435], ["O", 0.665, 0.1433, 0.8633], ["O", 0.5443, 0.6608, 0.6277], ["O", 0.5727, 0.6464, 0.8012], ["O", 0.4999, 0.0016, 0.9666], ["O", 0.493, 0.4171, 0.9163], ["O", 0.8313, 0.1801, 0.9655], ["O", 0.311, 0.8354, 0.9212], ["O", 0.0776, 0.457, 0.6854], ["O", 0.343, 0.6522, 0.9664], ["O", 0.5666, 0.3272, 0.7462], ["Sc", 0.7289, 0.736, 0.605], ["O", 0.331, 0.338, 0.6273], ["Ca", 0.3126, 0.9267, 0.6064], ["Sc", 0.9644, 0.6423, 0.6051], ["O", 0.2673, 0.578, 0.6385], ["O", 0.1781, 0.8515, 0.968], ["O", 0.8639, 0.9342, 0.6208], ["O", 0.0016, 0.5217, 0.5778], ["O", 0.6555, 0.3199, 0.9672], ["Sc", 0.4607, 0.7406, 0.6555], ["Ca", 0.1743, 0.3475, 0.6598], ["Ca", 0.4785, 0.0273, 0.8348], ["O", 0.6697, 0.9847, 0.9209], ["O", 0.5027, 0.9995, 0.5794], ["O", 0.1682, 0.344, 0.5813], ["O", 0.6742, 0.8285, 0.8621], ["O", 0.7474, 0.3499, 0.9168], ["Ca", 0.6581, 0.1343, 0.7285], ["O", 0.0031, 0.507, 0.9672], ["Sc", 0.6691, 0.1705, 0.9409], ["O", 0.3417, 0.0165, 0.6537], ["Sc", 0.5536, 0.1065, 0.6642], ["Sc", 0.334, 0.2021, 0.6559], ["Sc", 0.487, 0.8205, 0.9421], ["O", 0.1196, 0.7732, 0.6308], ["O", 0.8054, 0.6448, 0.6302], ["O", 0.8001, 0.6536, 0.9148], ["O", 0.1818, 0.3373, 0.9678]]}, "definitions": "The barrier for holes is the channel's valence edge less the insulator's, and that for electrons is the insulator's conduction edge less the channel's. By our own rule, the glass's valence edge passes over one filled level for every 20 anions, which in oxides usually puts it 0.2 to 0.7 eV under the highest, and with nitrogen can put it further. Its conduction edge passes over up to as many empty levels that are spread over fewer than ten atoms.", "run_times": ["r²SCAN and HSE06 on the channel's crystal (8 atoms): 8 s on 16 vCPUs (Intel Xeon).", "melt, quench and vibrations of the glass with PET-MAD, 6 runs (108 atoms): 1,427 to 1,481 s each on 4 vCPUs (Intel Xeon).", "r²SCAN relaxation of the glass in the DFT code, 6 runs (108 atoms): 115 to 456 s each on 16 vCPUs (AMD EPYC).", "levels of the glass in the DFT code, once with HSE06 and twice with dielectric-dependent PBE0, 6 runs (108 atoms): 247 to 586 s each on 16 vCPUs (AMD EPYC, Intel Xeon).", "melt and quench of the insulator on the channel with PET-MAD, 10 runs (279 atoms): 762 to 2,380 s each on 16 vCPUs (AMD EPYC, Intel Xeon).", "r²SCAN relaxation of the stack in the DFT code, 10 runs (375 atoms): 216 to 611 s each on 16 vCPUs (AMD EPYC, Intel Xeon)."]}